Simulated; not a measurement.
{"formula": "B6O", "space_group": "R-3m", "property": "relaxed structure and ground state", "method": {"name": "rVV10", "program": "VASP 6.6.1", "in_general": "The crystal is relaxed with density functional theory in VASP, a plane-wave PAW code, using rVV10, a nonlocal van der Waals functional, with spin. DFT starts from a learned potential's guess (PET-MAD or PET-OMat) where that lies near the starting structure, and from the starting structure too where the guess goes far. A few collinear magnetic orders are tried wherever a moment survives, and the relaxation keeps the starting symmetry unless such an order lowers it. All this is at 0 K, for perfectly ordered crystals, without zero-point energy, spin–orbit coupling or a Hubbard U. VASP gives the energies, forces and stresses, and our own optimiser moves the atoms and the cell, with the stress corrected for the finite cutoff."}, "structure": {"cell": {"a": 5.399, "c": 12.293}, "sites": [["B", "18h", 0.1102, 0.8898, 0.3872], ["B", "18h", 0.1588, 0.8412, 0.1403], ["O", "6c", 0, 0, 0.1215]], "relaxed_in": "rVV10", "starting_structure": "a measured one from the Crystallography Open Database", "before_relaxation": {"space_group": "R-3m", "cell": {"a": 5.374, "c": 12.331}, "sites": [["B", "18h", 0.1123, 0.8877, 0.3877], ["B", "18h", 0.152, 0.848, 0.138], ["O", "6c", 0, 0, 0.125]]}}, "values": {"volume_Å3_per_atom": 7.39, "density_g_per_cm3": 2.6, "formation_energy_eV_per_atom": -0.743, "band_gap_eV": 1.99, "least_direct_gap_eV": 1.99, "magnetic_order": "none"}, "measured": ["Measured at an unlisted temperature: a = 5.374 Å and c = 12.331 Å (AIP Conference Proceedings 231, 201, 1991; COD 1540089). The relaxed volume is 0.6% larger. In the measured cell, the relaxed fractional coordinates put every atom within 0.07 Å of its measured place."], "notes_on_the_results": {"notes": ["Relaxed B₆O: space group R-3m, 14 atoms in the primitive cell, 7.39 Å³ per atom, 2.60 g/cm³", "Neighbours: B1 has 6 B at 1.69 to 1.81 Å. B2 has 1 O at 1.50 Å and 5 B (2 at 1.76, 2 at 1.78 and 1 at 1.81 Å). O has 3 B at 1.50 Å.", "Formation energy: −0.743 eV per atom, from α-rhombohedral B (space group R-3m) and O₂ molecules.", "Magnetism: no moments survive from a start with parallel spins.", "Band gap (rVV10): 1.99 eV, direct, at the zone-boundary point k = (0, 0, 1.5). Here k is in the reciprocal axes of the conventional cell."]}, "run_times": {"this_calculation": ["VASP, rVV10 single point, 2 runs (14 atoms): 20 s (50 k-points, spin-polarised, light settings) and 38 s (6×6×6 k-mesh) on 16 vCPUs (Intel Xeon).", "The learned potential PET-OMat, finite-difference Hessian to precondition DFT's relaxation (14 atoms): 9 s on 4 vCPUs (Intel Xeon).", "VASP, rVV10 relaxation (14 atoms, 50 k-points, 4 steps): 55 s on 16 vCPUs (Intel Xeon).", "VASP, rVV10 single point with band energies (14 atoms, 108 k-points, bands at 68 k-points): 49 s on 16 vCPUs (AMD EPYC).", "Together these used 44 vCPU-minutes."]}}